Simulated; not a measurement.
{"formula": "V10Ga6N", "space_group": "P-31m", "property": "plasma frequency and Fermi velocity", "method": {"name": "r²SCAN", "program": "The DFT code and BoltzTraP2 26.3.1", "known_error": "In our tests on 28 metals, its plasma frequencies missed the measured ones by 13% in the median and were mostly too high, most of all in the magnets Fe and FeSn, at 1.7 and 2.6 times the measured."}, "notes": ["BoltzTraP2 interpolated the bands from 336 irreducible k-points. The sums over the Fermi surface are at 300 K, without spin–orbit coupling. The plasma frequency is Drude's, unscreened. All electrons are taken to have one mean free path λ, which isn't calculated. Correlations that make electrons heavier are left out.", "These are the figures of the magnetic order that is given, and can change much with that order.", "The remaining notes are on the crystal's structure and ground state.", "r²SCAN can give a metal moments that are too large, or that the real one lacks, and can choose the wrong order."], "structure": {"cell": {"a": 7.305, "c": 4.856}, "sites": [["V", "2c", "1/3", "2/3", 0], ["V", "2d", "1/3", "2/3", 0.5], ["V", "6k", 0.2265, 0, 0.2457], ["Ga", "6k", 0.4035, 0, 0.745], ["N", "1a", 0, 0, 0]], "relaxed_in": "r²SCAN", "starting_structure": "a calculated one from the Alexandria database"}, "values": {"plasma_frequency_eV": 2.2, "rms_fermi_velocity_1e5_m_per_s": 2.42, "resistivity_times_mean_free_path_1e-16_ohm_m2": 26.2, "lowest_plasma_frequency_eV": 1.54, "highest_plasma_frequency_eV": 3.14, "resistivity_times_mean_free_path_along_best_axis_1e-16_ohm_m2": 13.7, "resistivity_times_mean_free_path_along_worst_axis_1e-16_ohm_m2": 48.0, "spin_polarisation_of_current_percent": -4}, "ground_state": {"method": "r²SCAN", "program": "dft", "energy_above_hull_meV_per_atom": 0, "magnetic_order": "ferrimagnetic"}, "notes_on_the_results": {"notes": ["The plasma frequency is 1.54 eV in the ab plane and 3.14 along c, with a root mean square of 2.20.", "The resistivity times λ is 48.0 × 10⁻¹⁶ Ω m² in the ab plane and 13.7 along c, with a harmonic mean of 26.2.", "The mean plasma frequency is 1.53 eV for the majority spin and 1.59 eV for the minority spin, which add in squares. In these sums the two spins have 0.21 and 0.21 states per eV and atom, with root-mean-square velocities of 2.38 and 2.46 × 10⁵ m/s. With one relaxation time, the current's spin polarisation is 4%, in favour of the minority spin."]}, "run_times": {"this_property": ["r²SCAN single point with band energies, 5 runs (17 atoms, 490 k-points, spin-polarised): from 31 s (bands at 64 k-points) to 59 s (bands at 320 k-points) on 16 vCPUs (AMD EPYC), summing to 3.5 min.", "BoltzTraP2, band interpolation and Boltzmann transport, 3 runs (17 atoms, 20 bands): from 5 s (138 irreducible k-points) to 6 s (64 irreducible k-points) on 4 vCPUs (AMD EPYC), summing to 16 s.", "Together these used 57 vCPU-minutes."]}}